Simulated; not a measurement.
{"formula": "ZrSi", "space_group": "Pnma", "property": "band gap", "method": {"name": "HSE06, without phonons or spin–orbit coupling", "program": "dft", "known_error": "In our tests HSE06 closed several narrow gaps, of up to 0.3 eV, and an optical one of 0.75 eV. A zero can also be false where the real crystal has a lower symmetry."}, "values": {"band_gap_eV": 0.0}, "measured": ["Measured: band gap 0 eV (B27, metallic, no gap)."], "structure": {"cell": {"a": 7.006, "b": 3.793, "c": 5.317}, "sites": [["Zr", "4c", 0.1755, 0.25, 0.125], ["Si", "4c", 0.0427, 0.25, 0.637]], "relaxed_in": "r²SCAN", "starting_structure": "a calculated one from the Materials Project"}, "ground_state": {"method": "r²SCAN", "program": "dft", "energy_above_hull_meV_per_atom": 0, "band_gap_eV": 0.0, "magnetic_order": "none"}, "run_times": {"this_property": ["HSE06 single point with band energies (8 atoms, 108 k-points, bands at 9 k-points): 1.7 min on 16 vCPUs (AMD EPYC)."]}}